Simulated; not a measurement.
{"formula": "Sr4Nb2O9", "space_group": "P6_3/m", "property": "Seebeck coefficient against doping and temperature", "of": {"carriers": "electrons"}, "method": {"name": "Boltzmann equation at a constant relaxation time, on r²SCAN's bands with spin–orbit coupling", "program": "The DFT code and BoltzTraP2 26.3.1", "known_error": "In our only tests with gaps over 1 eV in r²SCAN, on three oxides and TiCoSb, whose gaps reach 2.2 eV, it fell short of all 14 measured coefficients, typically by a third. Our checks add no k-points between the lines that a note describes, so a value can occasionally be off by several times what they show, above all where many bands cross near an edge, as in a supercell."}, "notes": ["Each mass is that of one parabolic band with as many electrons and the same conductivity or Seebeck coefficient.", "The values without an axis are for grains of all orientations side by side.", "While one sign of carrier conducts, the coefficient depends on how the relaxation time changes with energy, and not on its length. The second set of values has scattering in proportion to the density of states, which in doped crystals missed measurements by more, nearly always falling short, and sometimes had the wrong sign.", "The highest power factor is sought among the dopings of 10¹⁷ to 10²¹ per cm³ that give the coefficient the carriers' own sign, and leave the Fermi level within 0.5 eV of the gap.", "Doping only moves the Fermi level in the static crystal's bands, which is crude at 10²¹ per cm³. Phonon drag and polarons are left out, and whether the crystal can be so doped or so heated isn't calculated.", "The remaining notes are on the crystal's structure and ground state.", "In a wide-gap oxide of Ti, V, Nb, Ta, Mo or W, the gap in r²SCAN is typically 0 to 15% below the measured edge of absorption, by our tests."], "structure": {"cell": {"a": 5.884, "c": 15.692}, "sites": [["Sr", "2a", 0, 0, 0.25], ["Sr", "2b", 0, 0, 0], ["Sr", "4f", "1/3", "2/3", 0.139], ["Nb", "4f", "1/3", "2/3", 0.6542], ["O", "6h", 0.448, 0.0375, 0.25], ["O", "12i", 0.0826, 0.3502, 0.6031]], "relaxed_in": "r²SCAN", "starting_structure": "a calculated one from the Alexandria database"}, "values": {"net_doping_per_cm3": [1e+18, 1e+19, 1e+20, 1e+21], "seebeck_coefficient_microvolt_per_K": {"300 K": [-614, -418, -232, -106], "600 K": [-727, -529, -333, -148], "900 K": [-766, -567, -369, -172]}, "seebeck_coefficient_with_scattering_by_density_of_states_microvolt_per_K": {"300 K": [-531, -333, -144, -7], "600 K": [-644, -446, -250, -75], "900 K": [-704, -506, -309, -121]}, "seebeck_coefficient_by_axis_microvolt_per_K": {"a": {"300 K": [-617, -420, -234, -104], "600 K": [-726, -528, -332, -145], "900 K": [-762, -563, -365, -167]}, "c": {"300 K": [null, null, null, null], "600 K": [null, null, null, null], "900 K": [null, null, null, null]}}, "conductivity_over_relaxation_time_1e18_per_ohm_m_s": {"300 K": [0.0082, 0.081, 0.75, 4.8], "600 K": [0.0044, 0.044, 0.43, 3.4], "900 K": [0.003, 0.03, 0.29, 2.5]}, "conductivity_over_relaxation_time_by_axis_1e18_per_ohm_m_s": {"a": {"300 K": [0.0095, 0.094, 0.87, 5.6], "600 K": [0.0051, 0.051, 0.5, 4.0], "900 K": [0.0034, 0.034, 0.34, 2.9]}, "c": {"300 K": [null, null, null, null], "600 K": [null, null, null, null], "900 K": [null, null, null, null]}}, "fermi_level_above_the_conduction_band_bottom_eV": {"300 K": [-0.12, -0.06, 0.0, 0.09], "600 K": [-0.32, -0.2, -0.08, 0.05], "900 K": [-0.55, -0.37, -0.19, 0.0]}, "conductivity_mass_in_electron_masses": {"300 K": [3.4, 3.5, 3.8, 5.9], "600 K": [6.4, 6.4, 6.6, 8.2], "900 K": [9.4, 9.4, 9.6, 11]}, "seebeck_mass_in_electron_masses": {"300 K": [2.6, 2.6, 2.7, 3.9], "600 K": [3.1, 3.1, 3.1, 3.0], "900 K": [2.7, 2.7, 2.7, 2.5]}, "highest_power_factor_over_relaxation_time_1e10_W_per_m_K2_s": {"300 K": 5.5, "600 K": 7.9, "900 K": 7.6}, "doping_at_that_power_factor_per_cm3": {"300 K": 8e+20, "600 K": 6e+20, "900 K": 8e+20}, "seebeck_coefficient_at_that_power_factor_microvolt_per_K": {"300 K": -118, "600 K": -184, "900 K": -195}, "gap_of_these_bands_eV": 4.33}, "ground_state": {"method": "r²SCAN", "program": "dft", "energy_above_hull_meV_per_atom": 0, "magnetic_order": "none"}, "notes_on_the_results": {"notes": ["The bands have a gap of 4.33 eV, against a gap of 4.34 eV without spin–orbit coupling.", "The sums count the calculated bands' states within 1.2 eV of the band edges, with BoltzTraP2's limit on the Fermi function's argument (fd._FD_XMAX) set to 60. For the second set, our script finds the mean squared velocity at each energy in bins of 0.005 meV, on up to eight randomly shifted k-meshes.", "BoltzTraP2 interpolated the bands from 63 k-points that symmetry leaves distinct, and misses further points near the edges by about 2 meV. The crystal's lattice planes lie up to 15.7 Å apart, so each k-point near a band edge was put on a line of 12 across the zone, at right angles to those planes. As a check, the sums were repeated with lines of half as many, and with a Fourier series that is smoother from one line to the next, each time with other random shifts. That changes the given tables of Seebeck coefficients and conductivities by 5% or less, with a coefficient's size taken as at least 86 μV/K and at most 500. Any that it changes by over 5%, or doesn't give, is null, as is an axis's coefficient wherever its conductivity is. So is any mass or power factor that rests on one, or itself changes by over 10%, or whose best doping isn't settled."]}, "run_times": {"this_property": ["r²SCAN+SOC single point with band energies, 2 runs (30 atoms, 32 k-points): 31 s (bands at 18 k-points) and 48 s (bands at 36 k-points) on 16 vCPUs (AMD EPYC).", "r²SCAN+SOC single point with band energies (30 atoms, 32 k-points, bands at 51 k-points): 77 s on 16 vCPUs (Intel Xeon).", "BoltzTraP2, band interpolation and Boltzmann transport, 3 runs (30 atoms, 33 bands): from 37 s (36 irreducible k-points) to 45 s (63 irreducible k-points) on 4 vCPUs (Intel Xeon), summing to 2.0 min.", "Together these used 50 vCPU-minutes."]}}